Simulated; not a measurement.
{"formula": "Sc2W3O12", "space_group": "P2/c", "property": "relaxed structure and formation energy", "method": {"name": "r²SCAN", "program": "our DFT code", "known_error": "On oxides and halides in our tests, it missed measured formation enthalpies by 0.07 eV per atom and volumes by 1% on average. Its competing phases and elements may have used any of our builds. Put on one zero, their energies agreed within 0.13 meV per atom in nine of ten, but about one magnetic run in fifty ended in another state."}, "notes": ["A learned potential took the relaxation's first steps, and DFT finished it. No distortion of lower symmetry was looked for, except any that an order of spins or orbitals brings, so the crystal may be unstable against one.", "The values with spin–orbit coupling rest on a further run, with no atom moved. All the others leave it out. In our tests on six compounds, our DFT code and VASP differed by 0.01 eV per atom on average in the coupling's effect on the formation energy.", "The hull is built from a list of measured and predicted phases of these elements, in the same method. Most of those were relaxed by a learned potential and then loosely by DFT, which in a few left the potential's cell as it was.", "In our tests the cohesive energies of 22 transition metals missed by 0.4 eV per atom on average, and a compound carries its elements' errors in proportion.", "A label such as W1 counts that element's sites, in the structure's order.", "The formation energy is relative to hcp Sc (ferromagnetic in r²SCAN, unlike the real metal; the moments lower that metal by about 40 meV per Sc atom), bcc W and O₂ molecules.", "The relaxed crystal is itself among the listed phases, one from the Materials Project.", "In a wide-gap oxide of Ti, V, Nb, Ta, Mo or W, the gap in r²SCAN is typically 0 to 15% below the measured edge of absorption, by our tests."], "structure": {"cell": {"a": 6.9, "b": 5.765, "c": 10.786, "beta": 107.21}, "sites": [["Sc", "4g", 0.1872, 0.1674, 0.0964], ["W", "2e", 0, 0.6846, 0.25], ["W", "4g", 0.3337, 0.3231, 0.4283], ["O", "4g", 0.142, 0.3857, 0.9294], ["O", "4g", 0.1406, 0.1298, 0.457], ["O", "4g", 0.1702, 0.1194, 0.7125], ["O", "4g", 0.1917, 0.3928, 0.2445], ["O", "4g", 0.4677, 0.405, 0.593], ["O", "4g", 0.489, 0.1331, 0.11]], "relaxed_in": "r²SCAN", "before_relaxation": {"source": "a calculated one from the Materials Project", "space_group": "P2/c", "cell": {"a": 6.974, "b": 5.807, "c": 11.046, "beta": 106}, "sites": [["Sc", "4g", 0.18, 0.1615, 0.0932], ["W", "2e", 0, 0.6777, 0.25], ["W", "4g", 0.3382, 0.3317, 0.424], ["O", "4g", 0.1436, 0.3833, 0.9284], ["O", "4g", 0.1446, 0.1297, 0.4551], ["O", "4g", 0.1685, 0.1184, 0.709], ["O", "4g", 0.1921, 0.3919, 0.2428], ["O", "4g", 0.4684, 0.4014, 0.5925], ["O", "4g", 0.481, 0.1344, 0.1108]]}}, "values": {"formation_energy_eV_per_atom": -2.771, "energy_above_hull_meV_per_atom": 23, "cohesive_energy_eV_per_atom": 6.66, "band_gap_eV": 3.76, "gap_is_direct": false, "least_direct_gap_eV": 3.79, "density_g_per_cm3": 6.75, "volume_Å3_per_atom": 12.05, "magnetic_order": "none", "formation_energy_with_spin_orbit_eV_per_atom": -2.761, "band_gap_with_spin_orbit_eV": 3.73, "least_direct_gap_with_spin_orbit_eV": 3.76, "dimensions_of_bonding": 3, "is_polar": false, "nearest_neighbours_Å": {"W–O": 1.76, "Sc–O": 2.05}, "neighbours": {"Sc": "6 O at 2.05 to 2.24 Å [ScO₆ octahedron, angles 77 to 104°]", "W1 and W2": "6 O at 1.76 to 2.15 Å [WO₆ octahedron, uneven bonds, angles 74 to 104°]", "O1 and O4": "2 W at 1.94 to 2.15 Å and 1 Sc at 2.05 to 2.14 Å", "O2": "1 W at 1.83 Å and 2 Sc at 2.17 and 2.24 Å", "O3 and O6": "1 W at 1.76 to 1.78 Å and 1 Sc at 2.05 to 2.10 Å (W–O–Sc 133 to 143°)", "O5": "2 W at 1.81 and 2.14 Å (104° apart)"}, "shortest_distances_of_other_pairs_Å": {"W–W": 3.12, "Sc–Sc": 3.4, "Sc–W": 3.51}, "lowest_mixture_of_other_formulas": [{"formula": "Sc2WO6", "space_group": "P321", "share_of_atoms": 0.529, "formation_energy_eV_per_atom": -3.208, "structure_is_by_analogy": true}, {"formula": "WO3", "space_group": "Pbcn", "share_of_atoms": 0.471, "formation_energy_eV_per_atom": -2.313, "structure_is_from": "the Materials Project"}], "energy_above_that_mixture_meV_per_atom": 15}, "measured": ["Measured on Sc2(WO4)3 (Pbcn): density 4.49 g/cm³.", "Measured on Sc2(WO4)3 (Pbcn): density 4440 kg/m³.", "Measured on Sc2(WO4)3 (Pbcn): formation enthalpy -4657 kJ/mol.", "Measured on Sc2W3O12 (Pbcn): volume 18.19 Å³/atom (100 K, diffraction).", "Measured on Sc2W3O12 (Pbcn): volume 18.18 Å³/atom (200 K, diffraction).", "Measured on Sc2W3O12 (Pbcn): volume 18.15 Å³/atom (350 K, diffraction)."], "notes_on_the_results": {"notes": ["Through its 6 O, Sc shares an edge with 1 Sc, and corners with 8 W. Through its 6 O, W1 shares edges with 2 W, and corners with 6 Sc. Through its 6 O, W2 shares edges with 2 W, and corners with 5 Sc.", "The crystal lies 23 meV per atom above another structure of this formula, a measured one (COD 4001188) in space group Pbcn. That structure has a formation energy of −2.795 eV per atom and 18.4 Å³ per atom, and is listed with 68 atoms in its primitive cell. On its own mesh of k-points, that structure's gap is 4.7 eV in r²SCAN.", "No moments survive from a start with parallel spins.", "The band gap is indirect, from a point near k = (0.29, 0, 0.33) to Γ. The least direct gap lies at Γ. Here k is in the reciprocal axes of the conventional cell."]}, "run_times": {"relaxation_and_ground_state": ["The learned potential PET-MAD, first guess at the structure, which DFT may not use (34 atoms): 16 s on 4 vCPUs (AMD EPYC).", "Our DFT code, r²SCAN single point, 2 runs (34 atoms): 10 s (100 k-points) and 12 s (24 k-points, spin-polarised) on 16 vCPUs (AMD EPYC).", "Our DFT code, r²SCAN single point (34 atoms, 18 k-points): 12 s on 4 vCPUs (AMD EPYC).", "Our DFT code, r²SCAN relaxation (34 atoms, 24 k-points, 7 steps): 15 s on 16 vCPUs (AMD EPYC).", "Our DFT code, r²SCAN single point with band energies, 2 runs (34 atoms, 24 k-points): 10 s (bands at 15 k-points) and 16 s (bands at 61 k-points) on 16 vCPUs (AMD EPYC).", "Our DFT code, r²SCAN+SOC single point with band energies (34 atoms, 18 k-points, bands at 12 k-points): 21 s on 16 vCPUs (AMD EPYC).", "Together these used 24 vCPU-minutes."]}}